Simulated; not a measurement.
{"formula": "Ag7Al3", "space_group": "C2/m", "property": "relaxed structure and formation energy", "method": {"name": "r²SCAN", "program": "dft", "known_error": "On alloys and other crystals with few anions or none in our tests, it missed measured formation enthalpies by 0.05 eV per atom and volumes by 1.5% on average. Its competing phases and elements may have used any of our builds. Put on one zero, their energies agreed within 0.13 meV per atom in nine of ten, but about one magnetic run in fifty ended in another state."}, "notes": ["A learned potential took the relaxation's first steps, and DFT finished it. No distortion of lower symmetry was looked for, except any that an order of spins or orbitals brings, so the crystal may be unstable against one.", "The hull is built from a list of measured and predicted phases of these elements, in the same method. Most of those were relaxed by a learned potential and then loosely by DFT, which in a few left the potential's cell as it was.", "In our tests the cohesive energies of 22 transition metals missed by 0.4 eV per atom on average, and a compound carries its elements' errors in proportion.", "The states at the Fermi level are averaged over about 0.1 eV.", "A label such as Ag1 counts that element's sites, in the structure's order.", "The formation energy is relative to fcc Ag and fcc Al.", "Our list of phases has no other structure of this formula, so none was compared."], "values": {"formation_energy_eV_per_atom": -0.031, "energy_above_hull_meV_per_atom": 28, "cohesive_energy_eV_per_atom": 3.12, "band_gap_eV": 0.0, "states_at_fermi_level_per_eV_per_atom": 0.26, "unenhanced_sommerfeld_coefficient_mJ_per_K2_per_mol_of_atoms": 0.61, "density_g_per_cm3": 8.4, "volume_Å3_per_atom": 16.53, "magnetic_order": "none", "dimensions_of_bonding": 3, "is_polar": false, "nearest_neighbours_Å": {"Ag–Al": 2.76}, "neighbours": {"Ag1": "4 Al (2 at 2.81 and 2 at 2.84 Å) and 8 Ag (4 at 2.85 and 4 at 2.91 Å) [cuboctahedron]", "Ag2": "5 Al at 2.79 to 2.87 Å and 7 Ag at 2.87 to 2.92 Å [cuboctahedron]", "Ag3": "5 Al (1 at 2.76, 2 at 2.79 and 2 at 2.93 Å) and 7 Ag at 2.84 to 2.91 Å [cuboctahedron]", "Ag4": "4 Al (2 at 2.82 and 2 at 2.92 Å) and 8 Ag at 2.84 to 2.90 Å [cuboctahedron]", "Al1": "12 Ag at 2.82 to 2.93 Å [cuboctahedron]", "Al2": "10 Ag at 2.76 to 2.92 Å and 2 Al at 2.97 Å [cuboctahedron]"}, "lowest_mixture_of_other_formulas": [{"formula": "Ag3Al", "space_group": "R3", "share_of_atoms": 0.8, "formation_energy_eV_per_atom": -0.064, "structure_is_from": "the Materials Project"}, {"formula": "AgAl", "space_group": "Pmmn", "share_of_atoms": 0.2, "formation_energy_eV_per_atom": -0.043, "structure_is_from": "Alexandria"}], "energy_above_that_mixture_meV_per_atom": 28}, "structure": {"cell": {"a": 14.54, "b": 4.104, "c": 5.687, "beta": 103.04}, "sites": [["Ag", "2a", 0, 0, 0], ["Ag", "4i", 0.2025, 0, 0.6116], ["Ag", "4i", 0.3931, 0, 0.1846], ["Ag", "4i", 0.405, 0, 0.6902], ["Al", "2c", 0, 0, 0.5], ["Al", "4i", 0.1986, 0, 0.1098]], "relaxed_in": "r²SCAN", "before_relaxation": {"source": "a calculated one from the Alexandria database", "space_group": "C2/m", "cell": {"a": 14.641, "b": 4.212, "c": 5.686, "beta": 103.21}, "sites": [["Ag", "2a", 0, 0, 0], ["Ag", "4i", 0.203, 0, 0.6159], ["Ag", "4i", 0.3912, 0, 0.1781], ["Ag", "4i", 0.4064, 0, 0.6853], ["Al", "2c", 0, 0, 0.5], ["Al", "4i", 0.1975, 0, 0.1126]]}}, "notes_on_the_results": {"notes": ["The relaxed crystal is itself among the listed phases, one from Alexandria.", "No lower state came from starting with parallel spins."]}, "run_times": {"relaxation_and_ground_state": ["The learned potential PET-MAD, first guess at the structure, which DFT may not use (10 atoms): 12 s on 4 vCPUs (AMD EPYC).", "r²SCAN single point, 2 runs (10 atoms): 13 s (200 k-points, light settings) and 21 s (72 k-points, spin-polarised) on 4 vCPUs.", "r²SCAN single point, 3 runs (10 atoms): from 8 s (200 k-points, spin-polarised, light settings) to 10 s (576 k-points) on 16 vCPUs (AMD EPYC), summing to 28 s.", "r²SCAN relaxation, 2 runs (10 atoms): 19 s (243 k-points, 13 steps) and 29 s (576 k-points, 8 steps) on 16 vCPUs (AMD EPYC).", "r²SCAN single point with band energies (10 atoms, 280 k-points, bands at 404 k-points): 14 s on 16 vCPUs (AMD EPYC).", "Together these used 27 vCPU-minutes."]}}